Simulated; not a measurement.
{"formula": "Ba2CuGe3", "space_group": "Fmmm", "property": "orbital make-up of the electronic states", "method": {"name": "r²SCAN, with Löwdin's projections of the states", "program": "our DFT code", "known_error": "In our tests on 61 crystals, our DFT code and VASP agreed within 0.05 eV on a centre and 1 point on a share nine times in ten, but another choice of orbitals often changes a share by 10 to 60% of itself, and typically moves a centre by 0.1 eV, or by 0.3 for an early metal's d and 0.7 for a metal's p."}, "notes": ["Our DFT code projects the states on free atoms' orbitals, made orthogonal by Löwdin's method, and our own script averages over energy, so counts and shares are approximate.", "A shell's centre is the mean energy of the middle 80% of its filled states, over all its element's atoms, and its marks are the means around their 10% and 90% points. Its count includes its share of the bonds, so a formally empty shell has one too.", "Energies are from the Fermi level, and states are counted down to −12 eV, or −17 for Ba 5p, Ge 4s and Ge 4p. A shell may have gaps between its marks, so its centre is a mean and needn't be a level. Weight in a distant band can pull a mark far out, and the centre too.", "Densities of states are of both spins, and are converged to about 5%, except beside narrow peaks and in dips. Those at the Fermi level are averaged over about 0.1 eV, so beside a steep edge they take in its tail.", "The rest of the states lies in shells that aren't named, such as most elements' outer s, or in no orbital, as between the atoms. Most metals' empty p shells aren't projected on, so their neighbours' counts and shares take in part of that weight.", "The empty d shell of Ba is projected on for the shares, and not for the counts.", "The d shell of Ba is wide enough to take in part of the neighbours' states, so its weight at the Fermi level can be too high.", "These states are calculated without spin–orbit coupling, which would split Ba 5p."], "structure": {"cell": {"a": 8.597, "b": 10.012, "c": 14.886}, "sites": [["Ba", "8f", 0.25, 0.25, 0.25], ["Ba", "8h", 0, 0.2419, 0], ["Cu", "8i", 0, 0, 0.3333], ["Ge", "8i", 0, 0, 0.1691], ["Ge", "16n", 0.2431, 0, 0.4154]], "relaxed_in": "r²SCAN", "starting_structure": "a calculated one, made by putting other elements into a structure from the Materials Project or the Crystallography Open Database and relaxing it with the learned potential PET-OMat"}, "values": {"filled_shells": {"Ba 5p": {"electrons_per_atom": 6.0, "centre_eV": -13.71, "lower_mark_eV": -14.0, "upper_mark_eV": -13.0}, "Cu 3d": {"electrons_per_atom": 9.8, "centre_eV": -3.06, "lower_mark_eV": -3.6, "upper_mark_eV": -2.3}, "Ge 4s": {"electrons_per_atom": 1.5, "centre_eV": -8.44, "lower_mark_eV": -10.5, "upper_mark_eV": -4.3}, "Ge 4p": {"electrons_per_atom": 3.4, "centre_eV": -2.43, "lower_mark_eV": -7.1, "upper_mark_eV": -0.6}}, "states_at_the_fermi_level_per_eV_per_atom": 0.15, "mean_states_per_eV_per_atom_in_ranges_from_the_fermi_level": {"−1.5 to 0 eV": 0.53, "−0.3 to 0 eV": 0.18, "0 to 0.3 eV": 0.25, "0 to 1.5 eV": 0.37}, "shares_at_the_fermi_level_percent": {"Ge 4p": 47, "Ba 5d": 41, "Cu 3d": 3, "Ge 4s": 2, "the rest": 7}, "states_at_the_fermi_level_per_eV_per_atom_of_its_element": {"Ba 5d": 0.18, "Cu 3d": 0.026, "Ge 4s": 0.005, "Ge 4p": 0.14}}, "ground_state": {"method": "r²SCAN", "program": "our DFT code", "energy_above_hull_meV_per_atom": 0, "magnetic_order": "none"}, "notes_on_the_results": {"notes": ["Within 1.5 eV of the Fermi level the density of states, per eV and atom and averaged over about 0.1 eV, is highest (1.18) at −1.45 eV. It stays above half of that from −2.12 to −1.27 eV, which reaches beyond those 1.5 eV. Within 1.5 eV of the Fermi level it is lowest (0.13) at −0.05 eV."]}, "run_times": {"this_property": ["Our DFT code, r²SCAN single point with density of states, 2 runs (12 atoms, 6×6×6 k-mesh, 11×11×11 k-mesh for the density of states): 46 to 47 s each on 16 vCPUs (AMD EPYC).", "Of these, the runs added for the analysis of the shells (methods run: r²SCAN) used 12 vCPU-minutes.", "Of these, the runs added for the analysis of the Fermi level (methods run: r²SCAN) used 13 vCPU-minutes.", "A calculation may also rest on runs that weren't added for it."]}}